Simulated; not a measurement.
{"formula": "Cs3RbK2Bi2", "space_group": "P3m1", "property": "lattice thermal conductivity", "of": {"temperature_K": 600}, "method": {"name": "the phonons' Boltzmann equation with three-phonon, four-phonon and isotope scattering, and wave-like tunnelling between branches, on forces from r²SCAN+rVV10", "program": "The DFT code, phono3py 4.13 and FourPhonon 1.3, with our own scripts for the force constants", "known_error": "In our tests near 300 K, some in PBEsol, crystals that were too anharmonic for this method or had imaginary modes came out at 0.3 to 4 times the measured value."}, "notes": ["Cs and Rb are ordered here on sites with like surroundings, over which a real sample may mix them at random. The conductivity is the ordered model's. Scattering by disorder is left out, so the disordered alloy's may be several times lower, above all where it mixes unlike masses.", "An element's sites are numbered in the order in which the structure lists them.", "Wavevectors q are in the reciprocal axes of the conventional cell.", "The vibrations are calculated without spin–orbit coupling, which can shift them with such heavy atoms.", "The remaining notes are on the crystal's structure and ground state.", "Without spin–orbit coupling, the gap in r²SCAN+rVV10 of a compound of Pb, Bi or Po can be far wider than the real one, as it is in PbTe and Bi₂Te₃.", "With spin–orbit coupling a gap in r²SCAN+rVV10 is usually too narrow, so it needn't be nearer the real one than the gap without."], "caution": "Some of these results are doubtful; see the notes after them.", "structure": {"cell": {"a": 6.277, "c": 11.902}, "sites": [["Cs", "1a", 0, 0, 0], ["Cs", "1a", 0, 0, 0.3307], ["Cs", "1b", "1/3", "2/3", 0.5007], ["Rb", "1b", "1/3", "2/3", 0.8326], ["K", "1c", "2/3", "1/3", 0.1581], ["K", "1c", "2/3", "1/3", 0.6725], ["Bi", "1a", 0, 0, 0.6694], ["Bi", "1b", "1/3", "2/3", 0.1616]], "relaxed_in": "r²SCAN+rVV10", "starting_structure": "a calculated one from the Open Quantum Materials Database"}, "values": {"conductivity_W_per_m_K": null}, "ground_state": {"method": "r²SCAN+rVV10", "program": "dft", "energy_above_hull_meV_per_atom": 20, "magnetic_order": "none"}, "notes_on_the_results": {"notes": ["The conductivity isn't settled, since in displacements as large as thermal motion's at 600 K the cubic forces are 36.6% of the harmonic ones, and we trust force constants of the lattice at rest only up to 30%. The fitted force constants give no imaginary phonon.", "Its phonons' widths are on average 12.6% of their frequencies, where we trust this perturbation theory only up to 8%. Without four-phonon scattering, whose calculated rates are unsure once they are so high, the mean width would be 7.5%. The solution itself came to 0.23 W/(m K), as a mean over directions. That and the figures below may be far off, and count as no values. In our tests, crystals that were too anharmonic mostly came out at 0.4 to 0.9 times their measured conductivities, but CuI at 4 times. The force constants were fitted to the forces in 170 randomly displaced supercells, without the long-range forces of Born charges, for which the crystal's gap in r²SCAN+rVV10 is too narrow.", "By direction, the solution came to 0.23 W/(m K) in the plane of a and b, and 0.25 along c.", "The heat capacity is 0.81 MJ/(m³ K). In displacements as large as classical thermal motion's, the cubic forces are 37% of the harmonic ones. The strongest bonds set that figure, which says little of a loosely held atom. Over all the modes, most of which carry little heat, the phonons' widths are on average 12.6% of their frequencies, and would be 7.5% without four-phonon scattering. Four-phonon collisions make 24% of the scattering of those that carry the heat.", "Half of the heat is carried by phonons below 19 cm⁻¹, and nine tenths below 44, in a spectrum that reaches 116 and whose widest gap runs from 77 to 110. Half is carried by free paths of over 5.3 nm, in modes that hold 1.2% of the heat capacity. Half is carried by phonons that are faster than 1.2 km/s, and half by those that live longer than 4.1 ps. These medians follow whichever modes still carry the heat, so more scattering can raise them.", "By frequency, in steps of 10 cm⁻¹ from zero, the shares of the heat are 19, 37, 20, 12, 6 and 4%, with 3% above 60. By branch, counted from the lowest at each wavevector, the first 6 carry 23, 23, 23, 6, 8 and 3%, and the other 18 together 14%.", "These are the 8 modes with the largest shares of the heat on this mesh of 1,183 wavevectors, each with its number of equivalent wavevectors, its frequency, speed and lifetime, and their joint share: branch 3 at q = (1/13, 0, 0), ×6, 10 cm⁻¹, 2.2 km/s, 15 ps, 4.9%; branch 2 at q = (1/13, 0, 0), ×6, 6 cm⁻¹, 1.3 km/s, 30 ps, 3.4%; branch 1 at q = (1/13, 0, 0), ×6, 5 cm⁻¹, 1.0 km/s, 44 ps, 3.0%; branch 3 at q = (1/13, 0, 1/7), ×6, 13 cm⁻¹, 2.0 km/s, 11 ps, 2.5%; branch 3 at q = (0, 1/13, 1/7), ×6, 12 cm⁻¹, 2.0 km/s, 10 ps, 2.2%; branch 1 at q = (0, 1/13, 1/7), ×6, 8 cm⁻¹, 1.2 km/s, 21 ps, 1.7%; branch 2 at q = (0, 1/13, 1/7), ×6, 9 cm⁻¹, 1.4 km/s, 15 ps, 1.7%; branch 2 at q = (1/13, 0, 1/7), ×6, 9 cm⁻¹, 1.5 km/s, 14 ps, 1.6%. The modes nearest Γ also stand for the longer waves that the mesh misses, so their shares, and those of the lowest frequencies, depend on the mesh. The four-phonon rates are sampled at random, so the lifetime and share of a mode that is scattered mostly that way can be far off.", "It would be 23% higher without four-phonon scattering, the same with one isotope of each element, and the same by relaxation times, which treat every collision as resisting the flow. Tunnelling between modes gives 37% of it, or 0.09 W/(m K), which is left out of the shares of the heat above. Our own correction for the longest sound waves, which phono3py's mesh samples poorly, gives 7% of the conductivity. In grains of 100 nm, whose walls scatter every phonon, it is 0.22 W/(m K), or 96% as much. That includes 0.09 W/(m K) of tunnelling, which was calculated again with the walls' scattering added to the modes' widths. Of the heat in those grains, tunnelling aside, half is carried below 20 cm⁻¹ and nine tenths below 46, and the lowest three branches carry 65%. With tunnelling, the conductivity within such a grain is 0.21 W/(m K) along a, 0.21 along b and 0.24 along c. Tunnelling isn't calculated again for the mean values without four-phonon scattering and with one isotope of each element, but is held at 0.09 W/(m K).", "By the fitted force constants, the lowest optical mode at Γ is 24 cm⁻¹, moving the atoms mostly perpendicular to c, with 64% of its kinetic energy on Bi (36% on Bi1 and 28% on Bi2) and 25% on Cs (11% on Cs3 and 10% on Cs1); and the lowest mode of the waves that double the cell, at A, is 14 cm⁻¹, moving the atoms mostly perpendicular to c, with 48% of its kinetic energy on Cs (22% on Cs2 and 16% on Cs1) and 43% on Bi (40% on Bi2). Under 40 cm⁻¹ the fit can be off by tens of cm⁻¹, and can hide a weak instability. A mode can be low because its atoms are heavy, so these shares needn't show which atom is held most loosely.", "At 600 K its phonons are strongly damped. Heat then also shifts their frequencies, which is left out, and can change the value by a third or more.", "A separate calculation of its harmonic spectrum, by frozen waves, found no imaginary mode at its own wavevectors.", "The remaining notes are on the crystal's structure and ground state.", "Spin–orbit coupling takes the ground state's density of states at the Fermi level from 0.00 to 0.22 per eV per atom."]}, "run_times": {"this_property": ["Drawing of randomly displaced supercells: 1 s on 4 vCPUs (AMD EPYC).", "r²SCAN+rVV10 single point, 174 runs: from 12 s (24 atoms, 16 k-points) to 2.0 min (40 atoms, 36 k-points) on 16 vCPUs (Intel Xeon), summing to 95 min.", "phono3py and FourPhonon, phonon Boltzmann transport with three-phonon scattering and randomly sampled four-phonon processes, after a fit of force constants to given forces (8 atoms, 1,183 three-phonon q-points): 3.9 min on 16 vCPUs (AMD EPYC).", "Together these used 26 vCPU-hours."]}}